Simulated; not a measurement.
{"formula": "RhPb", "space_group": "P6/mmm", "property": "relaxed structure and ground state", "method": {"name": "LAK", "program": "VASP 6.6.1", "in_general": "The crystal is relaxed with density functional theory in VASP, a plane-wave PAW code, using LAK, a meta-GGA functional, with spin. DFT starts from a learned potential's guess (PET-MAD or PET-OMat) where that lies near the starting structure, and from the starting structure too where the guess goes far. A few collinear magnetic orders are tried wherever a moment survives, and the relaxation keeps the starting symmetry unless such an order lowers it. All this is at 0 K, for perfectly ordered crystals, without zero-point energy, spin–orbit coupling, a Hubbard U or long-range dispersion forces. VASP gives the energies, forces and stresses, and our own optimiser moves the atoms and the cell, with the stress corrected for the finite cutoff."}, "values": {"volume_Å3_per_atom": 22.67, "density_g_per_cm3": 11.36, "formation_energy_eV_per_atom": -0.066, "band_gap_eV": 0.0, "magnetic_order": "none"}, "structure": {"cell": {"a": 5.852, "c": 4.587}, "sites": [["Rh", "3f", 0.5, 0, 0], ["Pb", "1a", 0, 0, 0], ["Pb", "2d", "1/3", "2/3", 0.5]], "relaxed_in": "LAK", "starting_structure": "a measured one from the Crystallography Open Database", "before_relaxation": {"space_group": "P6/mmm", "cell": {"a": 5.678, "c": 4.428}, "sites": [["Rh", "3f", 0.5, 0, 0], ["Pb", "1a", 0, 0, 0], ["Pb", "2d", "1/3", "2/3", 0.5]]}}, "measured": ["Measured at an unlisted temperature: a = 5.678 Å and c = 4.428 Å (Zeitschrift für Metallkunde 63, 751, 1972; COD 1537877). The relaxed volume is 10.0% larger."], "notes_on_the_results": {"notes": ["Relaxed RhPb: space group P6/mmm, 6 atoms in the primitive cell, 22.67 Å³ per atom, 11.36 g/cm³", "Neighbours: Rh has 6 Pb (4 at 2.85 and 2 at 2.93 Å) and 4 Rh at 2.93 Å. Pb1 has 6 Rh at 2.93 Å. Pb2 has 6 Rh at 2.85 Å and 3 Pb at 3.38 Å.", "Formation energy: −0.066 eV per atom, from fcc Rh (space group Fm-3m) and fcc Pb (space group Fm-3m).", "Magnetism: no moments. No lower state came from starting with parallel spins.", "Band gap (LAK): none, so it is a metal. The density of states at the Fermi level, averaged over about 0.1 eV, is 0.36 per eV per atom."]}, "run_times": {"this_calculation": ["VASP, LAK single point, 4 runs (6 atoms): from 72 s (252 k-points, light settings) to 2.8 min (441 k-points) on 4 vCPUs (AMD EPYC), summing to 8.0 min.", "The learned potential PET-OMat, finite-difference Hessian to precondition DFT's relaxation, 2 runs (6 atoms): 8 to 11 s each on 4 vCPUs (AMD EPYC).", "VASP, LAK relaxation (6 atoms, 189 k-points, 4 steps): 4.9 min on 4 vCPUs (AMD EPYC).", "VASP, LAK relaxation (6 atoms, 441 k-points, 4 steps): 3.9 min on 16 vCPUs (AMD EPYC).", "VASP, LAK single point with band energies (6 atoms, 441 k-points, bands at 96 k-points): 2.6 min on 16 vCPUs (AMD EPYC).", "Together these used 2.6 vCPU-hours."]}}